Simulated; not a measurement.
{"formula": "CaCoSi", "space_group": "P4/nmm", "property": "optical response and colour of a metal", "method": {"name": "r²SCAN+rVV10", "program": "dft", "known_error": "In our tests on 21 metals, its reflectance near 633 nm missed the measured one by 4 percentage points in the median, but by 19 to 28 in copper, TiN and AuAl₂, and in an earlier test by 38 in VN."}, "notes": ["The spectrum is that of independent particles, without local fields or spin–orbit coupling. The free electrons' damping isn't calculated, but taken as 0.1 eV. The transitions between bands are smeared by 0.1 eV, and their lifetimes, which would smooth peaks and dips, are left out.", "A reflectance is a flat surface's at normal incidence, and the colour is that of its mirror reflection in daylight. They and ε are means over polarisations. The film is free-standing and has that mean ε, and the sunlight is AM1.5G. The sphere is far smaller than the wavelength, and a value for a range is a mean over photon energy. The dip is the lowest clear local minimum from 390 to 750 nm, and its place is only rough.", "Local fields would change ε most for light polarised perpendicular to its layers.", "The lowest plasmon is taken as the first energy at which ε₁ rises through zero with an ε₂ under 2, or under 5 if that zero is sharp. The strongest peak of energy loss can lie far higher.", "The remaining notes are on the crystal's structure and ground state.", "r²SCAN puts the magnetic metals Cr, Fe and Co too low in energy beside many of their compounds, so one that has been made can seem unstable, most of all where that element is among its competing phases."], "structure": {"origin_choice": 2, "cell": {"a": 3.861, "c": 7.546}, "sites": [["Ca", "2c", 0.25, 0.25, 0.316], ["Co", "2a", 0.75, 0.25, 0], ["Si", "2c", 0.25, 0.25, 0.845]], "relaxed_in": "r²SCAN+rVV10", "starting_structure": "a calculated one from the Materials Project"}, "values": {"unscreened_plasma_energy_of_free_electrons_eV": 3.86, "least_unscreened_plasma_energy_over_polarisations_eV": 3.59, "polarisation_of_plasmon_and_onset": "along c", "lowest_plasmon_eV": 7.92, "interband_onset_eV": null, "reflectance_percent": {"450 nm": 31, "550 nm": 41, "633 nm": 52, "650 nm": 54}, "permittivity_at_633_nm": {"ε1": -3.7, "ε2": 12}, "dip_in_reflectance": {"wavelength_nm": 450, "reflectance_percent": 31}, "interband_ε2": {"0.5 eV": 24, "0.75 eV": 22, "1 eV": 18, "1.25 eV": 18, "1.5 eV": 15, "2 eV": 11, "3 eV": 7.7, "5 eV": 4.1}, "plasmonic_quality_−ε1/ε2_at_633_nm": 0.31, "colour_CIELAB": {"L*": 72, "a*": 4, "b*": 13, "C*": 14}, "sunlight_absorbed_by_an_opaque_piece_percent": 49, "daylight_through_a_10_nm_film_percent": 42, "width_of_hyperbolic_range_eV": 0.0, "absorption_of_a_small_sphere_in_water_um2_per_um3": {"400 to 700 nm": 23, "700 to 1350 nm": 8.5}, "mean_interband_ε2_from_800_to_2500_nm": 19}, "ground_state": {"method": "r²SCAN+rVV10", "program": "dft", "energy_above_hull_meV_per_atom": 19, "magnetic_order": "none"}, "notes_on_the_results": {"notes": ["The free electrons' plasma energy is 3.86 eV (3.6 across c and 4.3 along c). The plasmon is given for light polarised along c, where the crystal conducts best. That polarisation's ε₁ first rises through zero at 2.26 eV, but with an ε₂ of 4.0 that is too damped to count as a plasmon. With such a loss a zero counts only if its width is under a fifth of its energy, and this one's is 0.92 eV. The lowest zero that is sharp, or has little loss, is the plasmon at 7.92 eV. By axis, the lowest plasmons are: none under 8 eV (a zero at 0.81 eV is too damped) across c and 7.92 eV (a zero at 2.26 eV is too damped) along c.", "Up to 8 eV, the mean ε₂ of the transitions between bands has local peaks of 24 at 0.6 eV, 9.6 at 3.2 eV and 5.2 at 6.9 eV. For light polarised along c, the ε₂ of the transitions between bands is already over 1 at 0.3 eV, the lowest energy that is looked at, so no onset is given. A clear window, in which it stays under 1 just above the plasmon, is looked for only where the plasmon lies under 5 eV.", "At 633 nm, depending on the polarisation, it reflects 56% across c and 46% along c, a contrast of 10 points.", "Between 0.5 and 5 eV, a small sphere of it in water absorbs with its most prominent peak at 4.76 eV, where its cross-section for each volume is 83 μm² per μm³ and ε is −1.1 + 3.4i. The sphere's plasmon needs ε₁ near −3.5 and a small ε₂.", "From 6.13 eV to 7.72 eV, ε₁ is negative for one polarisation and positive for another, and that is the widest of several such stretches. But to count as hyperbolic it has to be larger in size than ε₂ in both, and no such range is 0.05 eV wide. Within that stretch it comes nearest at 6.89 eV, where ε is 1.4 + 5.2i across c and −1.4 + 5.3i along c."]}, "run_times": {"this_property": ["r²SCAN+rVV10 single point with independent-particle optics (6 atoms, 512 k-points, 54 empty bands): 2.1 min on 4 vCPUs (AMD EPYC)."]}}